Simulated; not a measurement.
{"formula": "YIn(BO3)2", "space_group": "R-3", "property": "spin–orbit splittings at the band edges", "method": {"name": "r²SCAN with spin–orbit coupling", "program": "dft", "known_error": "In our tests on 11 semiconductors with no atom heavier than tellurium, r²SCAN's split-off energies were typically 5% under the measured ones (in Carrier and Wei, arXiv:cond-mat/0403409), while its gaps are usually too narrow, and its spin splittings have had only one test against measurement (Sakano et al., arXiv:1205.3005)."}, "notes": ["The bands, and so the gap, were made self-consistent with spin–orbit coupling, with no atom moved.", "The crystal has an inversion, which with time reversal keeps every level twofold, so no band's spins are split.", "Coordinates of k are in the reciprocal axes of the conventional cell.", "The remaining notes are on the crystal's structure and ground state.", "The gap in r²SCAN is typically 20 to 30% too narrow, by our tests."], "values": {"r²SCAN_gap_without_the_coupling_eV": 4.69, "r²SCAN_gap_with_the_coupling_eV": 4.69, "valence_top_at": "zone-boundary point k = (0.5, 0, 0.5)", "conduction_bottom_at": "Γ", "valence_spin_splitting_meV": 0, "valence_spin_splitting_coefficient_α_eV_Å": 0, "conduction_spin_splitting_meV": 0, "conduction_spin_splitting_coefficient_α_eV_Å": 0}, "structure": {"cell": {"a": 4.903, "c": 16.107}, "sites": [["Y", "3a", 0, 0, 0], ["In", "3b", 0, 0, 0.5], ["B", "6c", 0, 0, 0.245], ["O", "18f", 0.0096, 0.2855, 0.2469]], "relaxed_in": "r²SCAN", "starting_structure": "a calculated one, made by putting other elements into a structure from the Materials Project or the Crystallography Open Database and relaxing it with the learned potential PET-OMat"}, "ground_state": {"method": "r²SCAN", "program": "dft", "energy_above_hull_meV_per_atom": 15, "magnetic_order": "none"}, "notes_on_the_results": {"notes": ["Without the coupling, neither edge is a threefold level that lies clear of the other bands, so no split-off energy is given."]}, "run_times": {"this_property": ["r²SCAN+SOC single point with band energies (10 atoms, 98 k-points, with a search for the band edges over many further k-points): 8 s on 16 vCPUs (AMD EPYC)."]}}